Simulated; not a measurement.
{"formula": "Ba3(BO3)As", "space_group": "P6_3/mmc", "property": "point defect", "of": {"defect": "K on Ba's site", "site": ["Ba", "4f", "1/3", "2/3", 0.6021]}, "method": {"name": "DD-RSH-CAM supercell at one k-point, with the atoms held where r²SCAN left them after a search in PBEsol, and corrected for its size", "program": "VASP 6.6.1, with our DFT code for the band gap and the permittivities, and pydefect 0.10.1 for the correction", "known_error": "Four deep acceptors' levels were 0.4 to 1.2 eV deeper than measured."}, "notes": ["Only the nearest neighbours are listed, so longer bonds may be left out.", "In our tests on nine oxides of Zn, Cd or main-group metals, DD-RSH-CAM's gap was always wider than the measured one, by 0.7 eV on average. So this gap may be too wide, and levels may lie nearer one edge or both than is given.", "The remaining notes are on the crystal's structure and ground state.", "The gap in r²SCAN is typically 20 to 30% too narrow, by our tests."], "values": {"host_band_gap_eV": 2.87, "stable_charges": [0, -1], "further_charges_may_be_stable": true, "transition_levels": [{"charges": "0/-1", "above_valence_band_eV": 0.36, "below_conduction_band_eV": 2.51}]}, "structure": {"cell": {"a": 5.534, "c": 13.914}, "sites": [["Ba", "2b", 0, 0, 0.25], ["Ba", "4f", "1/3", "2/3", 0.6021], ["B", "2c", "1/3", "2/3", 0.25], ["As", "2a", 0, 0, 0], ["O", "6h", 0.4782, 0.9564, 0.25]], "relaxed_in": "r²SCAN", "starting_structure": "a measured one from the Crystallography Open Database"}, "ground_state": {"method": "r²SCAN", "program": "our DFT code", "energy_above_hull_meV_per_atom": 0, "magnetic_order": "none"}, "notes_on_the_results": {"notes": ["Charges from +1 to −1 were calculated, in a supercell of 48 atoms whose images lie 9.6 Å apart. There, at one mean-value k-point, away from Γ, VASP relaxed seven defect structures with PBEsol, and then, with r²SCAN, the best at each charge that the defect held. A relaxation stops, often at its first step in the second functional, once it is predicted to gain under 4 meV more in the first or 8 meV in the second, and that gain is counted. One that runs out of steps may have up to 50 meV left. The size correction (after Kumagai and Oba) uses a static permittivity of 13.6 to 15.2 by axis. Of two sites it is on the one that is lowest at a charge of −1, by 0.29 eV in PBEsol. Its other charges were started only there, and on another site its levels may differ.", "VASP then ran DD-RSH-CAM on two of the defect's structures and on the perfect cell, with the atoms held. Those are the states that were stable in r²SCAN or might become so, and the hybrid hasn't tested any other charge. The valence-band top is the perfect cell's highest level, moved by r²SCAN's step from its k-point to the true top, and the gap of 2.9 eV is DD-RSH-CAM's by our DFT code. DD-RSH-CAM's share of exact exchange falls from 100% at short range to 21% at long range, which is the inverse of the crystal's electronic permittivity, and is half way between at 0.4 Å.", "As the Fermi level rises through the gap, the defect's charge goes from 0 to −1. (0/−1) lies 0.36 eV above the valence-band top and 2.51 eV below the conduction-band bottom. No positive state was found to be stable in the gap (but no starting structure put a second hole into the first one's distortion).", "Counting from the valence-band top, the study from r²SCAN's energies, in HSE06's gap of 2.3 eV, has (0/−1) at 0.29 eV. That puts (0/−1) 2.00 eV below HSE06's conduction-band bottom. That study's energy at a charge of 0 isn't plain r²SCAN's, whose self-interaction tends to spread a carrier. The trapped hole's energy is taken from its orbital, as calculated in the same structure without that carrier.", "At a charge of −1, it has 3 O at 2.83 Å and 3 As at 3.60 Å, where Ba had 3 O at 2.74 Å and 3 As at 3.50 Å. At a charge of 0, with one unpaired electron and 50% of the atoms' spin on one As, it has 3 O at 2.82 Å and 3 As at 3.61 Å, where Ba had 3 O at 2.74 Å and 3 As at 3.50 Å."]}, "run_times": {"this_property": ["Our DFT code, r²SCAN DFPT permittivity and Born charges with their ground state (16 atoms, 50 k-points, further k-points of its own for the field's response): 34 s on 16 vCPUs (AMD EPYC).", "Our DFT code, RPA@r²SCAN dielectric matrix at one q-point with its ground state (16 atoms, 4 k-points, 1,539 empty bands, 150 eV screening cutoff): 44 s on 16 vCPUs (AMD EPYC).", "Our DFT code, DD-RSH-CAM single point (16 atoms, 32 k-points): 46 s on 16 vCPUs (AMD EPYC).", "Our DFT code, DD-RSH-CAM's screened stand-in single point with band energies (16 atoms, 32 k-points, bands at 1 k-point): 62 s on 16 vCPUs (AMD EPYC).", "Our DFT code, r²SCAN single point (16 atoms, 32 k-points): 8 s on 4 vCPUs (AMD EPYC).", "Our DFT code, HSE06 single point with band energies (16 atoms, 32 k-points, bands at 1 k-point): 52 s on 16 vCPUs (AMD EPYC).", "Our DFT code, r²SCAN single point with band energies (16 atoms, 81 k-points, bands at 4 k-points): 14 s on 4 vCPUs (AMD EPYC).", "Our DFT code, r²SCAN DFPT Γ-point phonons, permittivity and Born charges with their ground state (16 atoms, 50 k-points, further k-points of its own for the field's response): 59 s on 16 vCPUs (AMD EPYC).", "pydefect, finite-size charge corrections, 13 runs: 2 to 3 s each on 4 vCPUs, summing to 30 s.", "Its runs, timed or not, include those on the perfect crystal, and the semilocal search for the defect's structures."]}}